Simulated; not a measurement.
{"property": "XPS core-level shifts at a defect", "host": "silicon", "formula": "Si", "space_group": "Fd-3m", "defect": "an interstitial Ga", "symbol": "Ga_i(+1)", "charge": 1, "series": ["Core-level shifts of Ga in silicon", "Core-level shifts of the host's atoms around an interstitial guest in silicon"], "method": "Every value is calculated by DFT, and not measured, in the plane-wave PAW program VASP 6.6.1. The cell has 216 sites, on a lattice from r²SCAN in our DFT code, with one mean-value k-point, a cutoff of 410 eV, a finer grid for the density than usual and the PAW files Ga_d_GW and Si_GW. The start is the lowest state of this charge in an earlier search of many sites, shapes and spins, in r²SCAN and HSE06. Its relaxation is in the meta-GGA r²SCAN, as a closed shell. That state's bonds, charges and core levels are used to choose at most three atoms, within 5.5 Å of the defect. On that structure, r²SCAN, the screened hybrid HSE06 and the GGA PBEsol give each one's binding energy as the difference of two total energies (ΔSCF), without and with a whole core hole. Its electron leaves the cell, the valence electrons relax, and the atoms and the other core electrons are held. The hole has no spin, and there is no spin–orbit coupling. Such an energy holds a constant of the PAW file, so only its shift is given, from a reference in the same supercell. Our own code aligns each cell with the perfect one by its far atoms' core levels, and takes out the potential of a charged defect's images, as Kumagai and Oba's point charges (Phys. Rev. B 89, 195205) in the crystal's calculated static permittivity. The warm-ups start from neutral atoms' density, which in a charged cell draws a harmless warning from VASP's mixer (BRMIX).", "definitions": "A positive shift is to a higher binding energy. It's that between two peaks of one sample, with one Fermi level, in the limit of few defects. A defect that moves the Fermi level also moves all the peaks together, which isn't counted. A charged defect's own potential is counted, with no screening by free carriers or by a nearby defect of the other sign. The initial-state part is from the Kohn–Sham core level in the ground state, and the screening part is the rest, which is negative where the electrons screen the hole better than at the reference. The final state is the one that an SCF with a closed shell reached, and there are no satellites, widths or intensities. Few atoms lie beside a dilute defect, so a shift doesn't show that its peak could be seen. A small v is a vacancy.", "lab_check": "This method missed its lab check, whose mark was a mean miss of 25%. On 36 shifts of a host's atom with one or two known bonds changed, r²SCAN's mean miss was 0.63 eV, or 56% of the measured shifts' mean size (59% in HSE06 and 52% in PBEsol). Of the 34 that were measured at 0.3 eV or more, it gave 33 the right sign and 1 almost no shift, but it gave the smaller shift of Si–H in silicon the wrong sign. All are lines of O, C, Si, Ge or As, so no metal's line was checked, and none was measured at a lone defect in a bulk crystal. They are of the same bond at a surface, at an interface or in a film, where its strain, screening and charge differ. Our shift was too large in 13 of the 14 where our defect was charged (mostly O–H), and too small in 15 of the 22 where it was neutral. On 6 shifts between two forms of a guest, mostly in heavily doped or implanted samples, r²SCAN's mean miss was 2.55 eV (89%), with every sign right. Most of that miss is from two shifts in SiO₂ between forms of opposite charge, which it made about 2.5 times too large.", "known_error": "In our tests in r²SCAN, a cell about twice as large moved 35 shifts at 16 charged defects by a mean 0.02 eV (1.5% of their mean size) and at most 0.08, and 12 shifts at 6 neutral ones by a mean 0.04 eV (6%) and at most 0.15, at a deep defect in silicon. A cutoff of 600 eV with harder PAW files for the light elements moved 20 shifts by a mean 0.01 eV (0.7%). Like atoms' core levels in the perfect cells differ by up to 0.04 eV, and mostly by under 0.01, so a shift of under 0.1 eV means little. Searching 47 defects again, with three times the random moves, found a state that was over 0.1 eV lower at 5 of their 154 stable charges (3%), all in oxides.", "notes": ["With one k-point, atoms that should be alike beside a deep defect in silicon can differ in their places and shifts, and the most shifted of them is the one given. ", "In our tests on a few gas molecules, the frozen core of this PAW file for Si made Si 2p shifts about 10% larger than all-electron ΔSCF's in PySCF with bonds to F or Cl, and about 20% with bonds to O."], "lines": [{"line": "Ga 2p", "atom": "Ga1", "which": "the defect's own Ga", "neighbours_in_r²SCAN": "10 Si at 2.49 to 2.78 Å", "against": "the line of Ga_Si(-1) in the same crystal", "shift_eV": {"r²SCAN": 1.75, "HSE06": 1.79, "PBEsol": 1.58}, "agreement_between_methods": "The three methods agree on the sign. They span 0.21 eV, or 12% of their mean size.", "parts_in_r²SCAN_eV": {"initial_state": 1.7, "screening": 0.05}, "alignment_and_images_included_in_r²SCAN_eV": 0.48, "reference_sites_in_r²SCAN": [{"neighbours": "4 Si at 2.38 Å"}]}, {"line": "Si 2p", "atom": "Si5", "which": "the Si whose bonds the defect changes most, or one of several such, which is on or near a site of its own, 2.5 Å from the nearest part of the defect", "neighbours_in_r²SCAN": "4 Si at 2.35 to 2.43 Å and 1 Ga at 2.49 Å", "against": "the line of Si in the perfect crystal", "shift_eV": {"r²SCAN": 0.62, "HSE06": 0.63, "PBEsol": 0.58}, "agreement_between_methods": "The three methods agree on the sign. They span 0.05 eV, or 8% of their mean size.", "parts_in_r²SCAN_eV": {"initial_state": 0.73, "screening": -0.11}, "alignment_and_images_included_in_r²SCAN_eV": 0.25, "reference_sites_in_r²SCAN": [{"neighbours": "4 Si at 2.36 Å"}]}], "structure_in_r²SCAN": {"shape": "One Ga lies between the sites, with 10 Si at 2.49 to 2.78 Å.", "largest_force_eV_per_Å": 0.03, "triplet_above_the_closed_shell_at_this_structure_and_k_point_eV": 1.07, "nearest_and_most_shifted_atoms": {"columns": "atom, x, y and z (Å from the defect's middle), and initial-state shift (eV; Ga 2p and Si 2p) from its own site in the perfect crystal, or for one of the defect's own atoms from its reference", "rows": ["Ga1 0.000 0.000 0.000 +1.70", "Si2 1.440 -1.432 1.433 +0.71", "Si3 -1.434 -1.432 -1.439 +0.71", "Si4 -1.433 1.441 1.433 +0.70", "Si5 1.437 1.439 -1.438 +0.73", "Si6 0.003 -2.773 -0.004 +0.58", "Si7 0.004 0.005 2.774 +0.58", "Si8 -2.774 0.005 -0.004 +0.58", "Si9 2.781 0.003 -0.002 +0.58", "Si10 0.001 0.003 -2.781 +0.57", "Si11 0.002 2.782 -0.002 +0.57", "Si12 -1.372 -4.100 1.372 +0.28", "Si13 -1.372 -1.370 4.101 +0.28", "Si14 -4.101 -1.370 1.372 +0.28", "Si15 1.377 -4.102 -1.377 +0.28", "Si16 1.376 1.378 4.104 +0.28"]}, "references": {"Ga_Si(-1)": "One Ga lies on a 4-fold site of Si, with 4 Si at 2.38 Å."}, "primitive_cell_Å": ["0.0000 2.7221 -2.7221", "-2.7221 -2.7221 0.0000", "0.0000 2.7221 2.7221"], "supercell_matrix": [[-3, -6, -3], [-3, 0, 3], [-3, 0, -3]], "nearest_image_Å": 16.3}, "run_times": ["r²SCAN relaxation in VASP, with core levels and a triplet's single point, 2 runs (216 to 217 atoms): 1,509 to 1,546 s each on 16 vCPUs (AMD EPYC).", "r²SCAN relaxation of the perfect cell in VASP, with core levels (216 atoms): 643 s on 16 vCPUs (AMD EPYC).", "r²SCAN single point in VASP, and its Bader charges in critic2 (216 atoms): 1,472 s on 16 vCPUs (AMD EPYC).", "r²SCAN single points without a core hole and with each, in VASP, from a semilocal warm-up, 3 runs (216 to 217 atoms): 589 to 1,016 s each on 16 vCPUs (AMD EPYC, Intel Xeon).", "HSE06 single point without a core hole, in VASP, from a semilocal warm-up, 3 runs (216 to 217 atoms): 1,165 to 1,440 s each on 16 vCPUs (AMD EPYC, Intel Xeon).", "HSE06 single point with a core hole, in VASP, from a semilocal warm-up, 4 runs (216 to 217 atoms): 1,392 to 2,173 s each on 16 vCPUs (AMD EPYC, Intel Xeon).", "PBEsol single points without a core hole and with each, in VASP, from a semilocal warm-up, 3 runs (216 to 217 atoms): 281 to 796 s each on 16 vCPUs (AMD EPYC, Intel Xeon).", "PBEsol single point without a core hole, in VASP, from a semilocal warm-up (216 atoms): 143 s on 16 vCPUs (Intel Xeon)."]}